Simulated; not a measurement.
{"step": "CH2NH2* → CH2NH* + H*", "face": "η₂-CuAl(001)", "about": "Part of a network of reactions for the thermal atomic layer deposition of CuAl on itself. The slab was cut from the crystal at rev-vdW-DF2's lattice (a = 12.064, b = 4.085, c = 6.914 Å), and is 11.3 Å thick, with its lowest 70% of atoms held and Al and Cu outermost. That cell is monoclinic, with β = 124.9°. In rev-vdW-DF2 it had the lowest surface energy of 43 endings of 6 low-index faces that aren't polar, each in its smallest cell, at chemical potentials midway between those of the film's equilibria with its two neighbouring solids. In rev-vdW-DF2's tests of this slab with Cl, CO and an adatom, a finer k-mesh than the energies' moved an energy of adsorption by up to 0.02 eV (1.6%), a wider cell (where the site was the same) by 0.01 eV (1.1%), and more held layers by 0.05 eV (3.6%), where the percentages are of those energies' mean size. The film is taken to be this form of the crystal, though it may grow in another, or be amorphous.", "method": "Plane-wave PAW DFT in our DFT code. rev-vdW-DF2 made the structures and vibrations, from starts that learned potentials proposed, and r²SCAN+rVV10, optB88-vdW and RPBE are single points on those structures. optB88-vdW is close kin to rev-vdW-DF2, so their agreement shows little, and RPBE has no dispersion, so it binds large fragments too weakly. A star marks what is adsorbed. Each fragment is alone in its cell on a clean face, where a film that grows is crowded and rough. Energies are electronic, with no zero-point energy unless they say so. The slab is Al60Cu55, with its lowest 80 atoms held, in a cell of 1.23 nm² by 27.5 Å, with a dipole correction. Its k-mesh is 2×2 shifted for structures and 3×3 shifted for energies, which are extrapolated from a Gaussian smearing of 0.2 eV. Each energy had a search for lower electronic states. rev-vdW-DF2's also tested for a magnet, and the other methods have spin only where it found one. Wavenumbers are with the slab held still, so by the reduced mass the stretch of a bond to one of its atoms is too low, by up to about half where that atom is much the lighter. Reactants and products are each at their lowest found, and apart, from runs that aren't among those timed here. Atoms count as bonded within 1.22 times the sum of their covalent radii plus 0.1 Å, and hollows of different stacking aren't told apart.", "search": "The learned potential PET-MAD began 18 scans and 40 guesses with the bonds half made, and refined the lowest, which it also tried at 24 other places. Another learned potential climbed from 32 copies of the lowest tops. DFT tried 3 of the lowest paths, and a lower one may exist. Moves between sites and conformers are taken to be faster than the step. One calculator jumped between all these structures, which is the likely cause of any warning on its trajectory's energy.", "known_errors": ["Against 15 barriers of small molecules on Ru, Rh, Ir and NiAl, derived from measurements (three are those of functionals that match molecular beams, one of them RPBE), the mean absolute error was 0.41 eV (46% of the mean size) in rev-vdW-DF2, 0.50 (55%) in r²SCAN+rVV10, 0.35 (39%) in optB88-vdW and 0.16 (18%) in RPBE. On average rev-vdW-DF2 put the 7 from the gas 0.56 eV (77%) too low, the 5 splittings on the surface 0.29 eV (31%) too low and the 3 recombinations 0.28 eV (22%) too high. In rev-vdW-DF2, 29 differences between them of over 0.2 eV (0.87 on average) were 58% off, and 86% had the right sign. So rev-vdW-DF2 missed our pass mark (0.2 eV and 25%, with differences under 50% off and 85% right in sign). RPBE met it. Trends between faces are barely tested. No measured case had a halogen, a precursor or a large ligand, or was on Mo or a silicide.", "A random 162 steps were searched again on PET-MAD alone, about three times as hard and from another seed. In rev-vdW-DF2 its top was over 0.1 eV lower (about 14% of a typical barrier) in 24, and that much higher in 11. Only 10 of the lower ones were converged saddles that lead to the products, and those were at most 0.5 eV lower.", "As a test of the program alone, VASP made r²SCAN+rVV10 single points on the same structures for 1099 steps of smaller fragments without spin. Its barriers differed from our DFT code's by a mean 0.004 eV (0.6% of their mean size), and by at most 0.03."], "outcome": "The top is a saddle that was converged on DFT's forces, with a negative curvature along its mode. DFT relaxations from its two sides gave the structures before and after it. Those could stop at 0.05 eV/Å, so either may be a shelf and no true minimum.", "top_above_the_reactants_eV": {"rev-vdW-DF2": 1.16, "r²SCAN+rVV10": 1.35, "optB88-vdW": 1.11, "RPBE": 1.27, "range": "0.24 eV, 20% of their mean size (0.24 eV without RPBE)"}, "reaction_energy_eV": {"rev-vdW-DF2": 0.21, "r²SCAN+rVV10": 0.4, "optB88-vdW": 0.07, "RPBE": 0.3, "range": "0.33 eV, 135% of their mean size (0.33 eV without RPBE)", "signs": "agree"}, "rates": {"about": "By transition-state theory, at kT/h over the highest in free energy of the top and the two sides, with no tunnelling, diffusion or count of equivalent paths. Where two fragments meet, a constant is per site, and is to be multiplied by both coverages. The adsorbate's atoms vibrate harmonically on a rigid slab, with imaginary modes and those under 50 cm⁻¹ raised to that, which understates the entropy of what is loosely bound.", "°C": [200, 300, 400], "forward": {"rev-vdW-DF2_zero_point_change_to_the_top_eV": -0.25, "rev-vdW-DF2_prefactor_over_the_top_at_300_°C_per_s": "9.0e+12", "log10_rate_constant_per_s": {"rev-vdW-DF2": [3.2, 5.0, 6.2], "r²SCAN+rVV10": [1.2, 3.3, 4.8], "optB88-vdW": [3.7, 5.4, 6.6], "RPBE": [2.0, 4.0, 5.4], "range": [2.5, 2.1, 1.8], "range_without_RPBE": [2.5, 2.1, 1.8]}}, "backward": {"rev-vdW-DF2_zero_point_change_to_the_top_eV": -0.08, "rev-vdW-DF2_prefactor_over_the_top_at_300_°C_per_s": "1.1e+13", "log10_rate_constant_per_s": {"rev-vdW-DF2": [3.7, 5.4, 6.6], "r²SCAN+rVV10": [3.7, 5.4, 6.6], "optB88-vdW": [2.8, 4.6, 5.9], "RPBE": [3.5, 5.2, 6.4], "range": [0.9, 0.8, 0.7], "range_without_RPBE": [0.9, 0.8, 0.7]}}}, "in_rev-vdW-DF2": {"apart": {"CH2NH2*": "C to 1 Al; N to 1 Al", "CH2NH*": "C to 1 Al; N to 2 Al", "H*": "H to 1 Al"}, "along_the_path": {"before": {"eV_against_the_top_on_the_structures_mesh": -1.14, "parting_N4–H5_Å": 1.03, "bonded": "C to 1 Al; N to 1 Al"}, "top": {"eV_against_the_top_on_the_structures_mesh": 0.0, "parting_N4–H5_Å": 1.71, "bonded": "C to 1 Al; N to 1 Al; H to 1 Al"}, "after": {"eV_against_the_top_on_the_structures_mesh": -0.55, "parting_N4–H5_Å": 2.92, "bonded": "C to 1 Al; N to 1 Al; H to 1 Al"}}, "at_the_top": {"bonds_to_the_slab_Å": {"C1–Al(s)": [2.06], "N4–Al(s)": [1.9], "H5–Al(s)": [1.75]}, "own_bonds_Å": {"C1–H2": 1.11, "C1–H3": 1.1, "C1–N4": 1.46, "N4–H6": 1.02}, "bader_charge_e": -1.59, "bader_charges_e": {"C1": -0.26, "H2": -0.01, "H3": -0.0, "N4": -1.27, "H5": -0.41, "H6": 0.35}, "work_function_eV": {"clean": 4.09, "with_it": 4.01}, "largest_move_of_a_slab_atom_Å": 0.44, "wavenumbers_cm-1": "846i 145 243 303 401 463 544 565 675 977 1058 1092 1123 1253 1391 2843 2938 3382", "structure_Å": "C1 0.00 0.00 1.94; H2 -0.47 0.98 2.15; H3 -0.24 -0.67 2.78; N4 1.44 0.13 1.75; H5 1.89 -1.47 1.37; H6 1.96 0.18 2.64; Al(s) -1.01 -0.56 0.23; Al(s) 2.13 0.92 0.17; Al(s) 2.38 -2.65 0.17"}}, "run_times": ["a search for a fragment's poses with the learned potential PET-MAD (121 atoms): 339 s on 16 vCPUs (Intel Xeon).", "a search for a step's saddles with the learned potential PET-MAD (121 atoms): 1,467 s on 16 vCPUs (Intel Xeon).", "rev-vdW-DF2 search for a saddle and its ends in our DFT code, with the learned potential PET-MAD choosing the steps, 2 runs (121 atoms): 618 to 2,932 s each on 16 vCPUs (AMD EPYC, Intel Xeon).", "rev-vdW-DF2 relaxation of a slab in our DFT code (115 atoms): 109 s on 16 vCPUs (Intel Xeon).", "rev-vdW-DF2 single point on a slab in our DFT code, with a search for lower electronic states, 3 runs (115 to 121 atoms): 61 to 696 s each on 16 vCPUs (AMD EPYC, Intel Xeon).", "r²SCAN+rVV10 single point on a slab in our DFT code, with a search for lower electronic states, 2 runs (115 to 121 atoms): 171 to 258 s each on 16 vCPUs (AMD EPYC).", "optB88-vdW single point on a slab in our DFT code, with a search for lower electronic states, 2 runs (115 to 121 atoms): 149 to 266 s each on 16 vCPUs (Intel Xeon).", "RPBE single point on a slab in our DFT code, with a search for lower electronic states, 2 runs (115 to 121 atoms): 43 to 49 s each on 16 vCPUs (AMD EPYC).", "searches for saddles and their ends with a learned potential, and not DFT (121 atoms): 20 s on one shared H100.", "rev-vdW-DF2 force constants of an adsorbate by finite differences in our DFT code (121 atoms): 1,420 s on 16 vCPUs (Intel Xeon)."]}